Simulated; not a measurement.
{"formula": "Rh2In9", "space_group": "P2_1/c", "property": "relaxed structure and formation energy", "method": {"name": "r²SCAN", "program": "dft", "known_error": "On alloys and other crystals with few anions or none in our tests, it missed measured formation enthalpies by 0.05 eV per atom and volumes by 1.5% on average. Its competing phases and elements may have used any of our builds. Put on one zero, their energies agreed within 0.13 meV per atom in nine of ten, but about one magnetic run in fifty ended in another state."}, "notes": ["A learned potential took the relaxation's first steps, and DFT finished it. No distortion of lower symmetry was looked for, except any that an order of spins or orbitals brings, so the crystal may be unstable against one.", "The hull is built from a list of measured and predicted phases of these elements, in the same method. Most of those were relaxed by a learned potential and then loosely by DFT, which in a few left the potential's cell as it was.", "In our tests the cohesive energies of 22 transition metals missed by 0.4 eV per atom on average, and a compound carries its elements' errors in proportion.", "The states at the Fermi level are averaged over about 0.1 eV.", "A label such as In1 counts that element's sites, in the structure's order.", "The formation energy is relative to fcc Rh and tetragonal In.", "Our list of phases has no other structure of this formula, so none was compared."], "values": {"formation_energy_eV_per_atom": -0.286, "energy_above_hull_meV_per_atom": 4, "cohesive_energy_eV_per_atom": 3.24, "band_gap_eV": 0.0, "states_at_fermi_level_per_eV_per_atom": 0.3, "unenhanced_sommerfeld_coefficient_mJ_per_K2_per_mol_of_atoms": 0.71, "density_g_per_cm3": 8.53, "volume_Å3_per_atom": 21.92, "magnetic_order": "none", "dimensions_of_bonding": 3, "is_polar": false, "nearest_neighbours_Å": {"Rh–In": 2.66}, "neighbours": {"Rh": "9 In at 2.66 to 2.91 Å", "In1": "2 Rh at 2.66 Å (180° apart) and 8 In at 3.07 to 3.12 Å", "In2": "2 Rh at 2.77 and 2.80 Å and 8 In at 3.04 to 3.39 Å", "In3": "2 Rh at 2.79 and 2.81 Å and 10 In at 3.04 to 3.57 Å", "In4": "2 Rh at 2.87 and 2.91 Å and 10 In at 3.09 to 3.29 Å [distorted cuboctahedron]", "In5": "2 Rh at 2.76 and 2.80 Å (138° apart) and 8 In at 3.09 to 3.57 Å"}, "lowest_mixture_of_other_formulas": [{"formula": "RhIn3", "space_group": "P4_2/mnm", "share_of_atoms": 0.727, "formation_energy_eV_per_atom": -0.392, "structure_is_from": "the Materials Project"}, {"formula": "In", "space_group": "Cmce", "share_of_atoms": 0.273, "formation_energy_eV_per_atom": -0.019, "lies_below_the_elements_reference": true, "structure_is_by_analogy": true}], "energy_above_that_mixture_meV_per_atom": 4}, "structure": {"cell": {"a": 7.03, "b": 7.049, "c": 9.746, "beta": 93.12}, "sites": [["Rh", "4e", 0.2607, 0.1241, 0.8332], ["In", "2a", 0, 0, 0], ["In", "4e", 0.0902, 0.7081, 0.2283], ["In", "4e", 0.2103, 0.1164, 0.5469], ["In", "4e", 0.3938, 0.6937, 0.4961], ["In", "4e", 0.4063, 0.0239, 0.2711]], "relaxed_in": "r²SCAN", "before_relaxation": {"source": "a guess, made by putting other elements into another crystal's structure, and relaxing or resizing it with learned potentials", "space_group": "P2_1/c", "cell": {"a": 6.988, "b": 6.996, "c": 9.865, "beta": 94.3}, "sites": [["Rh", "4e", 0.2631, 0.1247, 0.8369], ["In", "2a", 0, 0, 0], ["In", "4e", 0.0851, 0.704, 0.228], ["In", "4e", 0.21, 0.113, 0.5491], ["In", "4e", 0.3917, 0.6961, 0.4965], ["In", "4e", 0.4038, 0.0208, 0.2708]]}}, "notes_on_the_results": {"notes": ["The relaxed crystal is itself among the listed phases, one built by analogy with a form of Rh₂Ga₉.", "No lower state came from starting with parallel or opposed spins."]}, "run_times": {"relaxation_and_ground_state": ["The learned potential PET-MAD, first guess at the structure, which DFT may not use (22 atoms): 14 s on 4 vCPUs (AMD EPYC).", "r²SCAN single point, 11 runs: from 13 s (22 atoms, 72 k-points, light settings) to 47 s (22 atoms, 72 k-points, spin-polarised, light settings) on 16 vCPUs, summing to 5.3 min.", "r²SCAN relaxation (22 atoms, 90 k-points, 6 steps): 53 s on 16 vCPUs (Intel Xeon).", "r²SCAN single point with band energies (22 atoms, 96 k-points, bands at 162 k-points): 98 s on 16 vCPUs (Intel Xeon).", "Together these used 2.1 vCPU-hours."]}}